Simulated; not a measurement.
{"formula": "Sr4GaON3", "space_group": "Pbca", "property": "orbital make-up of the electronic states", "method": {"name": "r²SCAN, with Löwdin's projections of the states", "program": "our DFT code", "known_error": "In our tests on 61 crystals, our DFT code and VASP agreed within 0.05 eV on a centre and 1 point on a share nine times in ten, but another choice of orbitals often changes a share by 10 to 60% of itself, and typically moves a centre by 0.1 eV, or by 0.3 for an early metal's d and 0.7 for a metal's p."}, "notes": ["Our DFT code projects the states on free atoms' orbitals, made orthogonal by Löwdin's method, and our own script averages over energy, so counts and shares are approximate.", "A shell's centre is the mean energy of the middle 80% of its filled states, over all its element's atoms, and its marks are the means around their 10% and 90% points. Its count includes its share of the bonds, so a formally empty shell has one too.", "What a shell has below the lowest energy that is counted, as in the 2s bands of N, O and F, is left out, so its count can be short.", "Energies are from the valence-band top, and states are counted down to −12 eV, or −17 for Ga 4s. A shell may have gaps between its marks, so its centre is a mean and needn't be a level. Weight in a distant band can pull a mark far out, and the centre too.", "The shares of the highest filled and the lowest empty state are means over any states that are degenerate with them. Those within 0.3 eV can differ, since a flatter band nearby can outweigh that state.", "The empty d shell of Sr is projected on for the shares, and not for the counts.", "The d shell of Sr is wide enough to take in part of the neighbours' states, so its weight in the filled states can be too high.", "The remaining notes are on the crystal's structure and ground state.", "The gap in r²SCAN is typically 20 to 30% too narrow, by our tests."], "caution": "Some of these results are doubtful; see the notes after them.", "structure": {"cell": {"a": 7.317, "b": 23.614, "c": 7.379}, "sites": [["Sr", "8c", 0.0439, 0.063, 0.1424], ["Sr", "8c", 0.0302, 0.7563, 0.7407], ["Sr", "8c", 0.1161, 0.5579, 0.8496], ["Sr", "8c", 0.2171, 0.1444, 0.5147], ["Ga", "8c", 0.2243, 0.1709, -0.0076], ["O", "8c", 0.254, 0.0259, 0.5263], ["N", "8c", 0.0702, 0.1253, 0.8468], ["N", "8c", 0.1225, 0.6277, 0.1491], ["N", "8c", 0.2217, 0.2497, 0.4987]], "relaxed_in": "r²SCAN", "starting_structure": "a measured one from the Crystallography Open Database"}, "values": {"filled_shells": {"Ga 4s": {"electrons_per_atom": 0.9, "centre_eV": -7.36, "lower_mark_eV": -13.6, "upper_mark_eV": -4.7}, "Ga 4p": {"electrons_per_atom": 1.3, "centre_eV": -2.6, "lower_mark_eV": -7.9, "upper_mark_eV": -2.0}, "O 2p": {"electrons_per_atom": 5.4, "centre_eV": -2.64, "lower_mark_eV": -3.1, "upper_mark_eV": -2.1}, "N 2p": {"electrons_per_atom": 4.6, "centre_eV": -1.55, "lower_mark_eV": -3.5, "upper_mark_eV": -0.6}}, "shares_within_0.3_eV_of_the_valence_band_top_percent": {"N 2p": 86, "Sr 4d": 8, "the rest": 5}, "shares_within_0.3_eV_of_the_conduction_band_bottom_percent": {"Sr 4d": 13, "N 2p": 9, "Ga 4p": 2, "Ga 4s": 1, "O 2p": 1, "the rest": 73}, "shares_of_the_highest_filled_state_percent": {"N 2p": 91, "Sr 4d": 3, "Ga 4p": 1, "the rest": 5}, "shares_of_the_lowest_empty_state_percent": {"Sr 4d": 7, "N 2p": 5, "Ga 4s": 1, "the rest": 87}}, "ground_state": {"method": "r²SCAN", "program": "our DFT code", "energy_above_hull_meV_per_atom": 65, "magnetic_order": "none"}, "notes_on_the_results": {"notes": ["The rest of the states lies in shells that aren't named, such as most elements' outer s, or in no orbital, as between the atoms. At the conduction-band bottom it is so large that the named shells are a poor description. Most metals' empty p shells aren't projected on, so their neighbours' counts and shares take in part of that weight."]}, "run_times": {"this_property": ["Our DFT code, r²SCAN single point with density of states, 2 runs (72 atoms, 48 k-points, 192-point k-mesh for the density of states): 10 to 11 min each on 16 vCPUs (AMD EPYC).", "Of these, the runs added for the analysis of the shells (methods run: r²SCAN) used 2.8 vCPU-hours.", "Of these, the runs added for the analysis of the band edges (methods run: r²SCAN) used 2.8 vCPU-hours.", "A calculation may also rest on runs that weren't added for it."]}}